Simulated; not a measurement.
{"formula": "NiIr", "space_group": "C2/m", "property": "plasma frequency and Fermi velocity", "method": {"name": "r²SCAN", "program": "The DFT code and BoltzTraP2 26.3.1", "known_error": "In our tests on 28 metals, its plasma frequencies missed the measured ones by 13% in the median and were mostly too high, most of all in the magnets Fe and FeSn, at 1.7 and 2.6 times the measured."}, "notes": ["BoltzTraP2 interpolated the bands from 1132 irreducible k-points. The sums over the Fermi surface are at 300 K, without spin–orbit coupling. The plasma frequency is Drude's, unscreened. All electrons are taken to have one mean free path λ, which isn't calculated. Correlations that make electrons heavier are left out."], "structure": {"cell": {"a": 8.653, "b": 2.677, "c": 4.375, "beta": 100.74}, "sites": [["Ni", "4i", 0.1258, 0, 0.3843], ["Ir", "4i", 0.3752, 0, 0.1208]], "relaxed_in": "r²SCAN", "starting_structure": "a calculated one from the Alexandria database"}, "values": {"plasma_frequency_eV": 5.57, "rms_fermi_velocity_1e5_m_per_s": 3.68, "resistivity_times_mean_free_path_1e-16_ohm_m2": 6.54, "lowest_plasma_frequency_eV": 3.89, "highest_plasma_frequency_eV": 6.49, "resistivity_times_mean_free_path_along_best_axis_1e-16_ohm_m2": 5.34, "resistivity_times_mean_free_path_along_worst_axis_1e-16_ohm_m2": 9.78}, "ground_state": {"method": "r²SCAN", "program": "dft", "energy_above_hull_meV_per_atom": 27, "magnetic_order": "none"}, "notes_on_the_results": {"notes": ["The plasma frequency is 6.49 eV at 2° from c, 5.98 along b and 3.89 at 2° from the normal to the bc plane, with a root mean square of 5.57. On their own k-mesh, these sums have 1.09 states per eV and atom at the Fermi level.", "The resistivity times λ is 5.34 × 10⁻¹⁶ Ω m² at 2° from c, 5.90 along b and 9.78 at 2° from the normal to the bc plane, with a harmonic mean of 6.54.", "The remaining notes are on the crystal's structure and ground state.", "The crystal lies 27 meV per atom above another structure of this formula, one from Alexandria in space group I4_1/amd."]}, "run_times": {"this_property": ["r²SCAN single point with band energies, 2 runs (4 atoms, 972 k-points): 15 s (bands at 320 k-points) and 16 s (bands at 457 k-points) on 4 vCPUs (AMD EPYC).", "r²SCAN single point with band energies (4 atoms, 972 k-points, bands at 1,132 k-points): 11 s on 16 vCPUs (AMD EPYC).", "BoltzTraP2, band interpolation and Boltzmann transport, 2 runs (4 atoms, 8 bands): 8 s (457 irreducible k-points) and 11 s (1,132 irreducible k-points) on 4 vCPUs (AMD EPYC).", "Together these used 6.3 vCPU-minutes."]}}